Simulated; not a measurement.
{"formula": "Ba2TiSi2O8", "space_group": "P4bm", "property": "refractive index and optical absorption", "method": {"name": "r²SCAN by independent particles, moved to HSE06's gap, without excitons, local fields, phonons or spin–orbit coupling", "program": "dft", "known_error": "In our tests on 54 crystals with direct gaps over 1.2 eV, it missed the refractive index measured below the gap by 3% on average, while Abbe numbers were about a quarter too high, and absorption near the edge was often only half the measured."}, "notes": ["The onsets share the error of HSE06's gap. In our tests on 35 oxides of early transition metals to which it gave over 4 eV, HSE06's gap was always wider than the measured one, mostly an edge of absorption, by 1.0 eV on average.", "Coordinates of k are in the reciprocal axes of the conventional cell.", "The remaining notes are on the crystal's structure and ground state.", "In a wide-gap oxide of Ti, V, Nb, Ta, Mo or W, the gap in r²SCAN is typically 0 to 15% below the measured edge of absorption, by our tests."], "values": {"refractive_index_at_long_wavelengths": 1.75, "electronic_permittivity": 3.05, "refractive_index_at_589_nm": 1.77, "refractive_index_at_589_nm_by_polarisation": {"across c": 1.75, "along c": 1.81}, "birefringence_at_long_wavelengths": 0.054, "birefringence_at_589_nm": 0.056, "abbe_number": 52, "onset_of_direct_absorption_at_1_per_μm_eV": 5.92, "onset_above_band_gap_eV": 0.08, "onset_of_direct_absorption_at_10_per_μm_eV": 6.06, "direct_absorption_at_589_nm_per_μm": 0, "efficiency_of_an_ideal_solar_cell_0.5_μm_thick_by_direct_absorption_percent": 0.0}, "measured": ["The measured refractive index is 1.757, for light of 852 nm polarised along c, on a single crystal (Shen et al., Crystals, 2017).", "The measured refractive index is 1.758, for light of 852 nm polarised in the basal plane, on a single crystal (Shen et al., Crystals, 2017).", "An index that is measured with visible or near-infrared light lies above its long-wavelength limit, and the more so the nearer the light is to the gap.", "Measured: refractive index 1.775 (fresnoite).", "Measured: refractive index 1.775 (at 589 nm, in the basal plane).", "Measured: refractive index 1.765 (at 589 nm, along c).", "Measured: refractive index 1.765 (fresnoite, single crystal, at 589 nm, along c).", "Measured: refractive index 1.775 (fresnoite, single crystal, at 589 nm, in the basal plane).", "Measured: size of the birefringence 0.01 (fresnoite, single crystal, at 589 nm, synthetic)."], "structure": {"cell": {"a": 8.552, "c": 5.214}, "sites": [["Ba", "4c", 0.1731, 0.6731, 0], ["Ti", "2a", 0, 0, 0.4595], ["Si", "4c", 0.3719, 0.8719, 0.483], ["O", "2a", 0, 0, 0.7832], ["O", "2b", 0.5, 0, 0.3673], ["O", "4c", 0.3736, 0.8736, 0.7883], ["O", "8d", 0.0772, 0.2073, 0.3516]], "relaxed_in": "r²SCAN", "starting_structure": "a measured one from the Crystallography Open Database"}, "ground_state": {"method": "r²SCAN", "program": "dft", "energy_above_hull_meV_per_atom": 0, "magnetic_order": "none"}, "notes_on_the_results": {"notes": ["Every transition is moved up by 1.47 eV, which makes the least direct gap 5.92 eV, as in HSE06. The band gap in HSE06 is 5.85 eV, and without phonons nothing is absorbed between the two.", "The transition across r²SCAN's least direct gap, at a point near k = (0.17, 0.17, 0), is weak: its Kane energy 2|p|²/m is 0.08 eV, as a mean over polarisations (0.12 across c and 0.00 along c). The first transition at that point whose mean Kane energy is 1 eV or more lies 1.78 eV higher.", "Some polarisation reaches 1 per μm at 5.92 eV, and at 6.40 eV all of them do, a spread of 0.48 eV. By axis, it is first reached at 5.92 eV across c and 6.40 eV along c.", "Up to 13 eV, the mean ε₂, smoothed, has 5 peaks, of which the lowest in energy and the most prominent are 0.89 at 6.2 eV, 3.9 at 7.7 eV, 3.7 at 8.8 eV and 3.9 at 9.9 eV."]}, "run_times": {"this_property": ["HSE06 single point with band energies (26 atoms, 16 k-points, bands at 5 k-points): 2.0 min on 16 vCPUs (AMD EPYC).", "r²SCAN single point with independent-particle optics, 2 runs (26 atoms, 54 k-points): 22 s (1 k-point for the optics, 76 empty bands) and 12 min (111 empty bands) on 4 vCPUs (AMD EPYC).", "Together these used 80 vCPU-minutes."]}}